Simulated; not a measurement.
{"property": "how strain changes a hop's barrier", "host": "bcc Ta", "formula": "Ta", "defect": "Sn on a site of Ta paired with a vacancy of Ta", "symbol": "Sn_Ta–v_Ta", "method": "Plane-wave PAW DFT, in a supercell of 128 sites with 4×4×4 k-points, Methfessel–Paxton smearing of 0.2 eV and the defect's own symmetry, at 0 K and without vibrations, dispersion or spin–orbit coupling. The starts are the lowest form and the highest saddle of the lowest path for long-range travel that a search with elastic bands had found in r²SCAN, without strain and with an older build. That path keeps the vacancy within 4.7 Å of the guest. PBEsol relaxed the atoms to 0.005 eV/Å without strain, and to 0.01 at each strain of the series. The saddle, to twice those forces, came from a minimum-mode search on 2×2×2 k-points that tested its curvature and order once but not its ends, and was mostly followed by relaxations across that mode and our own Newton steps along it. r²SCAN and RPBE each moved the atoms again, without strain. Each method has its own lattice and elastic constants, and its cutoff's middle is 390 eV in PBEsol, 450 eV in r²SCAN and 390 eV in RPBE. Each relaxed cell was searched for lower electronic states of that symmetry. A strained one starts from the unstrained structure and magnetic order, so another form may come lower under strain. Dipoles come from the stress less the perfect supercell's, averaged over the defect's own symmetry.", "known_error": "This kind missed its check against measurements. The main methods missed five measured migration volumes, all small and four of them in metals, by 93% of their mean size on average, and one in its sign. PBEsol came within 15% on average of ten activation volumes of diffusion in Cu, Ag, Au and Al, but those are mostly the vacancy's formation. Five interstitials' anisotropies at rest in bcc metals came within 4% on average, though four were measured only as one range. No compound or saddle's anisotropy was checked. The k-mesh suits the barrier and the migration volume, in which its error mostly cancels, but is coarse for each state's own relaxation volume and dipole. ", "definitions": "Strain and stress are positive in tension. The conventional cell's a lies along x and its b in the plane of x and y, and tensors are listed as xx, yy, zz, yz, xz and xy. The elastic dipole is minus the formation energy's slope in the strain, with the atoms' chemical potentials fixed. The relaxation volume is that energy's slope in the pressure, where 1 Å³ is 6.24 meV/GPa. It's the crystal's change of volume at a fixed number of sites. An atom's listed neighbours are only its nearest, and may leave out bonds that are over about a tenth longer. So these volumes and the series leave out the new site that a vacancy's atom may take elsewhere, which its formation volume and enthalpy would include. The barrier is the saddle's energy over the lowest form's, which needn't lie beside it, and leaves out the defect's formation. The migration dipole is the saddle's less the mean over the lowest form's orientations, and a positive migration volume means that pressure raises the barrier. Under biaxial strain the crystal is a film on the named plane with a free face, and under uniaxial stress a bar along the named direction with free sides, both by linear elasticity. Slopes are for the printed orientation under each equivalent plane or direction. The series takes at each sign the one that lowers the energy most, as if the defect could turn, and does so for the form and the saddle separately, so it gives the easiest copy of this hop, which needn't be enough for long-range travel. The barrier's slopes hold only while a strain splits the lowest form's orientations by less than kT.", "notes": ["Another form lay within 0.15 eV of the lowest, and could fall below it under strain."], "host_crystal": {"space_group": "Im-3m", "a_b_c_Å": {"PBEsol": [3.281, 3.281, 3.281], "r²SCAN": [3.304, 3.304, 3.304], "RPBE": [3.339, 3.339, 3.339]}, "volume_per_atom_Å3": {"PBEsol": 17.65, "r²SCAN": 18.04, "RPBE": 18.61}, "bulk_modulus_GPa": {"PBEsol": 206, "r²SCAN": 201, "RPBE": 186}, "elastic_constants_in_PBEsol_GPa": {"C11": 286, "C12": 166, "C44": 77}}, "lowest_form": {"structure_in_PBEsol": {"point_group_within_0.04_Å": "3m", "in_words": "One Sn has 10 Ta at 2.91 to 3.15 Å, and lies on a site of Ta, which in the perfect crystal has 8 neighbours at a mean 2.84 Å. A site of Ta, which in the perfect crystal has 8 neighbours at a mean 2.84 Å, is empty, with 7 Ta at 2.64 to 2.75 Å and 1 Sn at 2.70 Å from its middle.", "nearest_atoms_Å": ["Sn -0.78 -0.78 0.78", "Ta 2.31 2.31 -2.31", "Ta 2.37 -0.78 0.78", "Ta -0.78 2.37 0.78", "Ta -0.78 -0.78 -2.37", "Ta 2.36 -0.81 -2.36", "Ta 2.36 2.36 0.81", "Ta -0.81 2.36 -2.36", "Ta -2.61 0.82 -0.82", "Ta 0.82 0.82 2.61", "Ta 0.82 -2.61 -0.82", "Ta -2.52 -2.52 -0.82", "Ta 0.82 -2.52 2.52", "Ta -2.52 0.82 2.52", "Ta -2.52 -2.52 2.52"]}, "Bader_charges_and_volumes_in_PBEsol": "Sn -0.63 e and 22.3 Å³", "elastic_dipole_eV": {"PBEsol": [-6.5, -6.5, -6.5, 0.6, 0.6, -0.6], "r²SCAN": [-6.7, -6.7, -6.7, 0.4, 0.4, -0.4], "RPBE": [-5.8, -5.8, -5.8, 0.5, 0.5, -0.5]}, "relaxation_volume_Å3": {"PBEsol": -5.1, "r²SCAN": -5.4, "RPBE": -5.0}}, "saddle": {"structure_in_PBEsol": {"point_group_within_0.04_Å": "m", "in_words": "One Sn has 8 Ta at 2.87 to 2.97 Å and 3 Ta at 3.18 to 3.21 Å, and lies on a site of Ta, which in the perfect crystal has 8 neighbours at a mean 2.84 Å. One Ta lies between the sites, with 5 Ta at 2.74 to 2.82 Å and 1 Sn at 2.87 Å. A site of Ta, which in the perfect crystal has 8 neighbours at a mean 2.84 Å, is empty, with 4 Ta at 2.68 to 2.73 Å, 2 Ta at 2.89 Å and 1 Sn at 2.89 Å from its middle. A site of Ta, which in the perfect crystal has 8 neighbours at a mean 2.84 Å, is empty, with 7 Ta at 2.69 to 2.92 Å from its middle.", "nearest_atoms_Å": ["Sn -0.63 -0.63 1.92", "Ta 0.25 0.25 -0.67", "Ta 2.54 2.54 -1.38", "Ta -2.20 -2.20 0.06", "Ta 2.58 2.58 1.77", "Ta -2.18 0.95 -3.03", "Ta 0.95 -2.18 -3.03", "Ta 2.58 -0.59 1.76", "Ta -0.59 2.58 1.76", "Ta -2.21 -2.21 -3.02", "Ta 2.71 -0.63 -1.47", "Ta -0.63 2.71 -1.47", "Ta 1.02 1.02 -3.21", "Ta -2.35 1.01 0.14", "Ta 1.01 -2.35 0.14", "Ta 1.05 1.05 3.56", "Ta -2.33 1.08 3.51", "Ta 1.08 -2.33 3.51", "Ta -2.33 -2.33 3.52", "Ta -0.64 -0.64 5.11"]}, "Bader_charges_and_volumes_in_PBEsol": "Sn -0.71 e and 21.1 Å³; Ta +0.05 e and 20.6 Å³", "elastic_dipole_eV": {"PBEsol": [-6.5, -6.5, -5.2, -2.0, -2.0, -2.7], "r²SCAN": [-6.7, -6.7, -5.8, -1.8, -1.8, -2.4], "RPBE": [-5.6, -5.6, -4.8, -1.8, -1.8, -2.3]}, "relaxation_volume_Å3": {"PBEsol": -4.7, "r²SCAN": -5.1, "RPBE": -4.6}}, "hop": {"largest_moves_between_its_ends": "Ta by (1.5, 1.5, 1.4) Å", "barrier_eV": {"PBEsol": 0.98, "r²SCAN": 1.01, "RPBE": 0.94}, "migration_dipole_eV": {"PBEsol": [0.0, 0.0, 1.3, -2.0, -2.0, -2.7], "r²SCAN": [0.1, 0.1, 1.0, -1.8, -1.8, -2.4], "RPBE": [0.3, 0.3, 1.0, -1.8, -1.8, -2.3]}, "migration_volume_Å3": {"PBEsol": 0.4, "r²SCAN": 0.3, "RPBE": 0.5}, "slopes_of_the_barrier": {"meV_per_%_of_biaxial_strain": {"(1 1 0)": {"PBEsol": -69, "r²SCAN": -59, "RPBE": -57}, "(1 -1 0)": {"PBEsol": 43, "r²SCAN": 39, "RPBE": 37}, "(1 0 -1), (0 1 -1)": {"PBEsol": 40, "r²SCAN": 37, "RPBE": 34}, "(1 0 1), (0 1 1)": {"PBEsol": -40, "r²SCAN": -38, "RPBE": -39}}, "meV_per_%_of_strain_under_uniaxial_stress": {"[1 0 0], [0 1 0]": {"PBEsol": 5, "r²SCAN": 3, "RPBE": 2}, "[0 0 1]": {"PBEsol": -13, "r²SCAN": -9, "RPBE": -8}}}, "classical_rates_with_an_assumed_prefactor_of_1e13_per_s": {"at_400_°C": {"log10_of_hops_per_s": {"PBEsol": 5.6, "r²SCAN": 5.5, "RPBE": 6.0}, "factor_at_1_GPa_of_pressure": {"PBEsol": 0.96, "r²SCAN": 0.97, "RPBE": 0.95}, "range_of_the_methods_in_decades": 0.5}}}, "agreement_of_the_methods": "Each of the defect's volumes and slopes has 3 methods. Of the 7 that aren't close to zero, they agree on every sign, and their range is a median 14% of the largest size.", "series_in_PBEsol": {"hydrostatic_pressure": {"volume_change_%": [-1.5, 0.0, 1.5], "pressure_GPa": [3.18, 0.0, -3.0], "lowest_form": {"mean_distance_from_Sn_to_its_10_nearest_Ta_Å": [2.977, 2.998, 3.02], "mean_distance_from_an_empty_site_of_Ta_to_its_neighbours_Å": [2.697, 2.718, 2.743]}, "saddle": {"mean_distance_from_Sn_to_its_11_nearest_Ta_Å": [2.967, 2.987, 3.007], "mean_distance_from_an_empty_site_of_Ta_to_its_neighbours_less_any_that_has_left_its_site_Å": [2.769, 2.788, 2.806]}, "barrier_eV": [0.991, 0.985, 0.978]}, "biaxial_strain_on_(1 1 0)_unless_another_is_named": {"strain_%": [-2.0, -1.0, 0.0, 1.0, 2.0], "stress_GPa": [-6.45, -3.11, 0.0, 2.81, 5.25], "volume_change_per_unit_strain": 0.96, "lowest_form": {"plane": ["(1 -1 0)", "(1 -1 0)", null, "(1 1 0)", "(1 1 0)"], "mean_distance_from_Sn_to_its_10_nearest_Ta_Å": [2.971, 2.986, 2.998, 3.013, 3.026], "mean_distance_from_an_empty_site_of_Ta_to_its_neighbours_Å": [2.691, 2.706, 2.718, 2.733, 2.749]}, "saddle": {"plane": ["(1 -1 0)", "(1 -1 0)", null, "(1 1 0)", "(1 1 0)"], "mean_distance_from_Sn_to_its_11_nearest_Ta_Å": [2.96, 2.973, 2.987, 3.0, 3.014], "mean_distance_from_an_empty_site_of_Ta_to_its_neighbours_less_any_that_has_left_its_site_Å": [2.771, 2.78, 2.788, 2.803, 2.819]}, "barrier_eV": [0.917, 0.952, 0.985, 0.92, 0.847]}, "uniaxial_stress_along_[1 0 0]_unless_another_is_named": {"strain_%": [-1.0, 0.0, 1.0], "stress_GPa": [-1.66, 0.0, 1.61], "volume_change_per_unit_strain": 0.26, "lowest_form": {"mean_distance_from_Sn_to_its_10_nearest_Ta_Å": [2.994, 2.998, 3.002], "mean_distance_from_an_empty_site_of_Ta_to_its_neighbours_Å": [2.715, 2.718, 2.723]}, "saddle": {"direction": ["[1 0 0]", null, "[0 0 1]"], "mean_distance_from_Sn_to_its_11_nearest_Ta_Å": [2.983, 2.987, 2.991], "mean_distance_from_an_empty_site_of_Ta_to_its_neighbours_less_any_that_has_left_its_site_Å": [2.784, 2.788, 2.79]}, "barrier_eV": [0.977, 0.985, 0.97]}}, "run_times": ["PBEsol relaxation and search for lower states of the perfect supercell, in the DFT code (128 atoms): 106 s on 32 vCPUs (AMD EPYC).", "PBEsol relaxation and search for lower states, in the DFT code (127 atoms): 815 s on 32 vCPUs (Intel Xeon).", "PBEsol relaxations and searches for lower states under strain of the perfect supercell, in the DFT code, 5 runs (128 atoms): 295 to 875 s each on 32 vCPUs (AMD EPYC, Intel Xeon).", "PBEsol relaxations and searches for lower states under strain, in the DFT code, 3 runs (127 atoms): 1,462 to 10,029 s each on 32 vCPUs (AMD EPYC, Intel Xeon).", "PBEsol saddle search, in the DFT code (127 atoms): 2,025 s on 32 vCPUs (AMD EPYC 9755).", "PBEsol saddle search and search for lower states, in the DFT code (127 atoms): 885 s on 32 vCPUs (AMD EPYC).", "PBEsol saddle searches and searches for lower states under strain, in the DFT code, 3 runs (127 atoms): 2,463 to 6,530 s each on 32 vCPUs (AMD EPYC, Intel Xeon).", "PBEsol saddle searches and searches for lower states under strain, in the DFT code, in which at least one calculation stopped for want of memory (127 atoms): 502 s on 32 vCPUs (AMD EPYC).", "r²SCAN relaxation and search for lower states of the perfect supercell, in the DFT code (128 atoms): 153 s on 32 vCPUs (AMD EPYC).", "r²SCAN relaxation and search for lower states, in the DFT code (127 atoms): 1,204 s on 32 vCPUs (AMD EPYC).", "r²SCAN saddle search and search for lower states, in the DFT code (127 atoms): 2,135 s on 32 vCPUs (AMD EPYC).", "RPBE relaxation and search for lower states of the perfect supercell, in the DFT code (128 atoms): 99 s on 32 vCPUs (AMD EPYC).", "RPBE relaxation and search for lower states, in the DFT code (127 atoms): 1,028 s on 32 vCPUs (AMD EPYC).", "RPBE saddle search and search for lower states, in the DFT code (127 atoms): 1,912 s on 32 vCPUs (Intel Xeon)."]}